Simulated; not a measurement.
{"formula": "La4GeTeSe2", "space_group": "P2/m", "property": "Bader charges", "method": {"name": "r²SCAN+rVV10, with Bader's analysis of the density", "program": "our DFT code", "known_error": "In our tests on over 100 crystals, our DFT code's and VASP's mean charges of an element differed by 0.01 e in the median, and by about 0.3 e at most, in perchlorates, where our DFT code's match a calculation with all the electrons."}, "notes": ["Sites are numbered by element in the order of the structure's list, and are given only where an element's atoms differ by 0.05 e or more.", "A Bader charge is not an oxidation state: in a salt it's usually smaller, and in an alloy it also counts how the atoms share the space.", "Our own script averages the atoms' charges, and gives any maximum of the density on a bond between two like atoms of a non-metal or metalloid to those atoms.", "Electrons between the atoms, as in an electride, count as an atom's unless the density has a maximum there.", "The values leave out spin–orbit coupling."], "values": {"mean_charges_e": {"La": 1.56, "Ge": -1.92, "Te": -1.39, "Se": -1.46}, "charges_of_unlike_sites_e": {"Se1": -1.5, "Se2": -1.43}, "mean_basin_volumes_Å3": {"La": 24.0, "Ge": 37.0, "Te": 40.6, "Se": 34.4}}, "structure": {"cell": {"a": 7.582, "b": 4.397, "c": 7.705, "beta": 109.39}, "sites": [["La", "2m", 0.2574, 0, 0.7681], ["La", "2n", 0.2474, 0.5, 0.2364], ["Ge", "1a", 0, 0, 0], ["Te", "1f", 0, 0.5, 0.5], ["Se", "1e", 0.5, 0.5, 0], ["Se", "1g", 0.5, 0, 0.5]], "relaxed_in": "r²SCAN+rVV10", "starting_structure": "a calculated one from the Alexandria database"}, "ground_state": {"method": "r²SCAN+rVV10", "program": "our DFT code", "energy_above_hull_meV_per_atom": 25, "magnetic_order": "none"}, "run_times": {"this_property": ["Our DFT code, r²SCAN+rVV10 single point with Bader charges (8 atoms, 384 k-points): 20 s on 16 vCPUs (AMD EPYC)."]}}